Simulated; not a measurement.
{"reaction": "Co(acac)2 + HF → CoF(acac) + Hacac", "what": "Exchange of acac in bis(acetylacetonato)cobalt with HF, in the gas", "ligands": {"acac": "acetylacetonato"}, "about": "Each species is calculated as one uncharged molecule in vacuum, in its lowest form found, whatever its form in a real solid, liquid or vapour. Molecules are chosen to fill series, and some have never been made.", "series": ["Exchange of acac in M(acac)2 with HF, in the gas", "Exchange of X in CoX2 with HF, in the gas", "Exchange of acac in Co(acac)2 with a co-reactant, in the gas"], "method": {"program": "The DFT code, in Gaussian basis sets, with all electrons and scalar relativity (X2C).", "structures": "Shapes, conformers and spins were searched with the learned potential OrbMol-v2. The lowest few of each spin were then relaxed in PBE0-D3(BJ), which also gave the harmonic vibrations. That used x2c-TZVPPall on C and H, and the energies' basis on other atoms.", "energies": "Single points on those structures, each with a search for lower electronic states, in x2c-TZVPPall (quadruple zeta from K on) with added diffuse functions, and with no counterpoise correction. Open shells are unrestricted, and so is a singlet where that lowers it. Each species has the spin that is lowest in ωB97M-V, which is the main method. ωB97M(2) is a double hybrid. Its second-order term can fail badly for a partly filled d shell, above all in the first row.", "thermal_terms": "An ideal gas at 1 bar, of rigid rotors with PBE0-D3(BJ)'s unscaled harmonic vibrations. The entropy of modes under about 100 cm⁻¹ is damped by Grimme's formula. Only one conformer counts, so entropies and free energies of floppy molecules are rough. All the methods share these terms, and the spin–orbit shift.", "charges_and_bond_orders": "Intrinsic charges and spin populations come from the DFT code's own form of intrinsic atomic orbitals, and bond orders are Wiberg–Mayer indices in similar orbitals.", "spin_orbit_coupling": "Only degenerate radicals' first-order lowering is counted, from their PBE0 orbitals, or for a free atom from the DFT code's built-in PBE atom."}, "check_against_measurements": "This reaction counts as unchecked, as the check had too few cases like it. On 30 measured exchange enthalpies (nearly all the mean, per ligand, of replacing all of a centre's halides, methyls or hydrides with HF or water), ωB97M-V is off by a mean of 5 kJ/mol (11%), and passes the marks that were set beforehand.", "check_of_the_search": "Of 139 random reactions that were searched again, with 2.5 times the effort and other random starts, 0 of 263 species and 2 of 32 saddles came out over 4 kJ/mol lower. The largest fall in a barrier was 41 kJ/mol (13%). The reaction enthalpies moved by a mean of 0.1 kJ/mol (0.04%). That leaves out 1 whose repeat hadn't ended.", "products_less_reactants": {"enthalpy_at_298_K_kJ_per_mol": {"ωB97M-V": 79.8, "PBE0-D3(BJ)": 77.6, "r²SCAN-D4": 73.8, "ωB97M(2)": 87.0}, "agreement": "The 4 values agree on its sign. They span 13 kJ/mol, or 17% of ωB97M-V's.", "its_parts_kJ_per_mol": {"ωB97M-V electronic energy": 78.1, "spin–orbit shift": 0.0, "PBE0-D3(BJ) zero-point energy": 6.2, "heating to 298 K": -4.5}, "PBE0-D3(BJ)_entropy_at_298_K_J_per_mol_K": 64, "ωB97M-V_Gibbs_energy_at_1_bar_kJ_per_mol": {"298 K": 61, "500 K": 47, "700 K": 34}, "D3(BJ)_dispersion's_part_of_PBE0's_value_kJ_per_mol": 7.8}, "barrier": {"path": "One step, in the reactant's spin, in which one molecule of the co-reactant binds to the centre, and passes a hydrogen to the leaving ligand's donor atom. No other mechanism was searched, and one may be faster. Any complex of the two reactants isn't calculated here. Where a Lewis acid meets a base such as NH3 or H2O, the barrier from their complex can be higher by 100 kJ/mol or more.", "search": "It's the lowest found in 24 tries with the learned potential OrbMol-v2, refined in PBE0-D3(BJ). It was followed downhill to both sides in PBE0-D3(BJ) too.", "check_against_measurements": "This kind of step is unchecked, as the check had no such case. A check on 9 measured activation energies (of β-hydride elimination from alkyls of B, Al and Ga, and of the decay of SiH4, Si2H6 and GeH4) missed its marks, as only 5 gave a saddle in PBE0. With ωB97M-V added for such saddles, 9 of the same cases give one, and ωB97M-V is off by a mean of 10 kJ/mol (6.3%), and most on Si2H6, whose saddle lies under its products. Its changes between like molecules are 83% off, and too few are clear for a verdict.", "notes": ["In enthalpy the saddle lies below the separate products, so parting those takes more than this barrier."], "from_the_separate_reactants_to_the_saddle_without_tunnelling": {"enthalpy_at_298_K_kJ_per_mol": {"ωB97M-V": 3.1, "PBE0-D3(BJ)": 3.0, "r²SCAN-D4": -1.1, "ωB97M(2)": 11.1}, "agreement": "The 4 values leave its sign open, as at least one is within 4 kJ/mol of zero. They span 12 kJ/mol.", "its_parts_kJ_per_mol": {"ωB97M-V electronic energy": 6.3, "spin–orbit shift": 0.0, "PBE0-D3(BJ) zero-point energy": 1.8, "heating to 298 K": -5.0}, "PBE0-D3(BJ)_entropy_at_298_K_J_per_mol_K": -129, "ωB97M-V_Gibbs_energy_at_1_bar_kJ_per_mol": {"298 K": 42, "500 K": 69, "700 K": 98}, "D3(BJ)_dispersion's_part_of_PBE0's_value_kJ_per_mol": -5.3}, "saddle_in_PBE0-D3(BJ)": {"imaginary_wavenumber_cm⁻¹": 119, "breaking": [{"bond": "F–H", "length_Å": 1.051, "order": 0.46}, {"bond": "Co–O", "length_Å": 2.553, "order": 0.06}], "forming": [{"bond": "O–H", "length_Å": 1.29, "order": 0.33}, {"bond": "Co–F", "length_Å": 2.038, "order": 0.17}], "moving_hydrogen's_intrinsic_charge_e": 0.43, "centre's_intrinsic_charge_e": 1.39, "atoms_Å": "Co 0.000 0.000 0.000; C -2.994 2.887 -0.588; C -2.093 1.716 -0.841; O -1.269 1.455 0.085; C -2.219 1.006 -2.042; C -1.466 -0.111 -2.415; C -1.733 -0.762 -3.739; O -0.549 -0.653 -1.725; H -2.383 3.770 -0.392; H -3.579 2.696 0.314; H -3.665 3.086 -1.420; H -2.970 1.348 -2.739; H -1.994 -1.809 -3.574; H -0.817 -0.750 -4.333; H -2.531 -0.272 -4.293; C 3.118 -3.584 0.237; C 2.486 -2.234 0.388; O 1.213 -2.224 0.318; C 3.305 -1.123 0.565; C 2.927 0.229 0.542; C 3.992 1.266 0.749; O 1.773 0.692 0.336; H 2.805 -4.008 -0.719; H 2.738 -4.247 1.017; H 4.205 -3.550 0.281; H 4.362 -1.318 0.668; H 4.978 0.833 0.903; H 4.014 1.932 -0.115; H 3.724 1.875 1.614; F -0.342 -1.152 1.646; H 0.405 -1.741 1.200"}}, "rates": {"method": "Transition-state theory for this one path, with no tunnelling or recrossing, for a free precursor molecule in 100 Pa of the co-reactant. It's capped where the step or its reverse would outrun the collisions of hard spheres 5 Å across. Where the two bind by over about 90 kJ/mol, most of the precursor can be held as their complex, and reacts more slowly than this. It's the forward rate alone, in the high-pressure limit, so a small molecule at a reactor's pressure can be far slower, and a surface far faster. The rates aren't checked against measurements, and an error of 10 kJ/mol changes one 8-fold at 300 °C. The methods share their entropies, whose error can be tenfold too, and isn't in the spread.", "200 °C": {"log10_of_the_rate_per_s": {"ωB97M-V": 1.3, "PBE0-D3(BJ)": 1.5, "r²SCAN-D4": 2.0, "ωB97M(2)": 0.5}, "spread_across_methods_in_powers_of_ten": 1.5, "in_ωB97M-V": {"set_by": "the products' parting", "ΔH_kJ_per_mol": 77, "log10_of_the_prefactor_of_exp(−ΔH/RT)_per_s": 9.8}}, "300 °C": {"log10_of_the_rate_per_s": {"ωB97M-V": 2.8, "PBE0-D3(BJ)": 2.8, "r²SCAN-D4": 3.2, "ωB97M(2)": 2.1}, "spread_across_methods_in_powers_of_ten": 1.1, "in_ωB97M-V": {"set_by": "the products' parting", "ΔH_kJ_per_mol": 76, "log10_of_the_prefactor_of_exp(−ΔH/RT)_per_s": 9.7}}, "400 °C": {"log10_of_the_rate_per_s": {"ωB97M-V": 2.9, "PBE0-D3(BJ)": 2.9, "r²SCAN-D4": 3.2, "ωB97M(2)": 2.2}, "spread_across_methods_in_powers_of_ten": 0.9, "in_ωB97M-V": {"set_by": "the saddle", "ΔH_kJ_per_mol": 1, "log10_of_the_prefactor_of_exp(−ΔH/RT)_per_s": 3.0}}}, "species": [{"species": "Co(acac)2", "name": "bis(acetylacetonato)cobalt", "formula": "C10H14CoO4", "spin": "quartet", "⟨S²⟩_in_ωB97M-V": 3.758, "spins_tried": ["doublet", "quartet"], "electronic_energies_of_other_low_spins_over_this_one_kJ_per_mol": {"doublet": {"ωB97M-V": 42.2, "PBE0-D3(BJ)": 52.7, "r²SCAN-D4": 17.3, "ωB97M(2)": 10.4}}, "starts_relaxed": {"by the learned potential": 66, "by DFT, until clearly higher": 2}, "in_PBE0-D3(BJ)": {"bonds_to_the_centre": [{"ligand": "acac", "count": 2, "binds": "by 2 of its 2 possible donor atoms", "distances_Å": {"Co–O": [1.932, 1.932]}, "sum_of_those_bonds'_orders": 0.61, "ligand's_intrinsic_charge_e": -0.68}], "angles_degrees": {"O–Co–O": [96, 116, 117]}, "centre's_charge_e": {"intrinsic": 1.36, "Bader": 1.41}, "centre's_intrinsic_spin_population": 2.72, "dipole_moment_D": 0.0, "highest_filled_level_eV": -6.49, "orbital_gap_eV": 5.32, "zero_point_energy_kJ_per_mol": 593.3, "entropy_at_298_K_J_per_mol_K": 562, "strongest_harmonic_infrared_bands_[cm⁻¹,km/mol]": [[1448, 461], [1474, 150], [1504, 303], [1573, 862], [1636, 1092]], "atoms_Å": "Co 0.000 0.000 0.000; C -3.688 1.857 0.761; C -2.562 1.208 0.014; O -1.572 0.858 0.723; C -2.676 1.035 -1.371; C -1.719 0.449 -2.207; C -2.001 0.344 -3.675; O -0.600 -0.018 -1.836; H -3.310 2.741 1.278; H -4.049 1.169 1.528; H -4.513 2.141 0.112; H -3.585 1.387 -1.836; H -1.955 -0.706 -3.973; H -1.216 0.867 -4.227; H -2.970 0.756 -3.946; C 1.794 -3.329 1.826; C 1.615 -1.944 1.280; O 0.481 -1.707 0.767; C 2.676 -1.035 1.370; C 2.666 0.288 0.913; C 3.895 1.129 1.089; O 1.691 0.867 0.345; H 1.619 -4.052 1.027; H 1.038 -3.509 2.592; H 2.783 -3.488 2.249; H 3.585 -1.386 1.836; H 4.702 0.593 1.583; H 4.234 1.473 0.109; H 3.638 2.017 1.669"}}, {"species": "HF", "name": "hydrogen fluoride", "formula": "HF", "smiles": "F", "spin": "singlet"}, {"species": "CoF(acac)", "name": "(acetylacetonato)fluorocobalt", "formula": "C5H7CoFO2", "spin": "quartet", "⟨S²⟩_in_ωB97M-V": 3.762, "spins_tried": ["doublet", "quartet"], "electronic_energies_of_other_low_spins_over_this_one_kJ_per_mol": {"broken-symmetry doublet (a mixture of spins, with ⟨S²⟩ = 1.19 in ωB97M-V)": {"ωB97M-V": 77.1, "PBE0-D3(BJ)": 77.8, "r²SCAN-D4": 51.0, "ωB97M(2)": 59.7}}, "starts_relaxed": {"by the learned potential": 30, "by DFT, until clearly higher": 2}, "in_PBE0-D3(BJ)": {"bonds_to_the_centre": [{"ligand": "F", "count": 1, "distances_Å": {"Co–F": 1.761}, "bond_order": 0.5, "relaxed_force_constant_N_per_m": 350, "ligand's_intrinsic_charge_e": -0.72}, {"ligand": "acac", "count": 1, "binds": "by 2 of its 2 possible donor atoms", "distances_Å": {"Co–O": [1.895, 1.895]}, "sum_of_those_bonds'_orders": 0.69, "ligand's_intrinsic_charge_e": -0.63}], "angles_degrees": {"F–Co–O": [133], "O–Co–O": [95]}, "centre's_charge_e": {"intrinsic": 1.35, "Bader": 1.37}, "centre's_intrinsic_spin_population": 2.71, "dipole_moment_D": 6.06, "highest_filled_level_eV": -7.22, "orbital_gap_eV": 5.38, "zero_point_energy_kJ_per_mol": 301.4, "entropy_at_298_K_J_per_mol_K": 433, "strongest_harmonic_infrared_bands_[cm⁻¹,km/mol]": [[644, 109], [1436, 285], [1474, 73], [1580, 476], [1637, 399]], "atoms_Å": "Co 0.000 0.000 0.000; F 0.910 0.764 -1.300; C -3.866 -0.940 1.275; C -2.373 -0.855 1.285; O -1.855 -0.271 0.281; C -1.653 -1.394 2.352; C -0.261 -1.365 2.466; C 0.402 -1.973 3.660; O 0.526 -0.846 1.612; H -4.190 -1.442 0.361; H -4.258 -1.469 2.140; H -4.280 0.070 1.248; H -2.211 -1.867 3.147; H -0.311 -2.419 4.350; H 1.113 -2.731 3.328; H 0.976 -1.202 4.179"}}, {"species": "Hacac", "name": "acetylacetone (enol)", "formula": "C5H8O2", "smiles": "CC(=O)/C=C(/C)O", "spin": "singlet"}], "run_times": ["search over shapes, conformers and spins, with the learned potential OrbMol-v2, 4 runs (2 to 29 atoms): 10 to 329 s each on 4 vCPUs (AMD EPYC).", "PBE0-D3(BJ) relaxations and vibrations, in the DFT code (29 atoms): 1,467 s on 16 vCPUs (AMD EPYC).", "single points in four functionals, with PBE0's charges and bond orders, in the DFT code, 3 runs (29 to 31 atoms): 414 to 550 s each on 16 vCPUs (AMD EPYC).", "PBE0-D3(BJ) relaxations and vibrations, in the DFT code, 2 runs (2 to 15 atoms): 4 to 47 s each on 4 vCPUs (AMD EPYC).", "single points in four functionals, with PBE0's charges and bond orders, in the DFT code, 2 runs (2 to 15 atoms): 9 to 66 s each on 4 vCPUs (AMD EPYC).", "PBE0-D3(BJ) relaxations and vibrations, in the DFT code (16 atoms): 1,015 s on 8 vCPUs (AMD EPYC).", "single points in four functionals, with PBE0's charges and bond orders, in the DFT code, 2 runs (16 atoms): 333 to 458 s each on 8 vCPUs (AMD EPYC).", "search for the saddle point, with the learned potential OrbMol-v2 (31 atoms): 1,184 s on 4 vCPUs (AMD EPYC).", "PBE0-D3(BJ) saddle search and vibrations, in the DFT code (31 atoms): 2,637 s on 16 vCPUs (AMD EPYC)."]}